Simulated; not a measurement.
{"property": "core-level binding energies and their shifts (XPS)", "surface": "bare W(110)", "species": "triazole (1,2,4-triazole), adsorbed whole. 3 of its N are each bonded to 1 W of the surface; 1 of its C is bonded to 2 W of the surface.", "structure_from": "r²SCAN+rVV10 in our DFT code relaxed it, after a search with a learned potential. It's the lowest structure found in which the adsorbate stays whole, and its reactions, which may lead lower, weren't searched for. In that functional it lies at -2.57 eV from the clean slab and the free adsorbate.", "series": ["Core levels after adsorption of aromatic rings on bare W(110), changing the ring", "Core levels after adsorption of triazole on the close-packed faces of bare metals, changing the metal", "Core levels after adsorption of triazole on the metals, nitrides and oxides that meet in selective deposition, changing the surface"], "slab": "The slab was cut from the bulk crystal, with 4 atomic layers. The lowest 2 are held at the bulk's places. Here its cell has 64 W, 2 C, 3 N and 3 H in all, on 1.13 nm², which makes 0.88 of the added species per nm².", "definition": "A binding energy is the energy that takes one electron out of that atom's core shell, with the other electrons relaxed and the nuclei held, as in the main line of an X-ray photoelectron spectrum (XPS). It counts from the Fermi level. For a shift from a gas, the clean face's work function is added. A shift is this line less the other, so that a positive one is a higher binding energy. Its initial-state part is the change in the depth of the shell's Kohn–Sham level without a hole, and its final-state part is the rest, which is negative where the hole is better screened. Satellites, multiplets and vibrations are left out.", "method": "Plane-wave PAW DFT in VASP 6.6.1, in r²SCAN, RPBE and PBEsol, all on that one structure, with a cutoff of 450 eV, real-space projectors, Gaussian smearing of 0.15 eV, a Γ-centred 3×3 mesh, and the Coulomb kernel cut off across the vacuum. The PAW files are W_sv_GW, C, N_GW and H. Each energy is the difference of two self-consistent total energies, with and without the hole (ΔSCF). The hole is spherical and has no spin, and the rest of the core is frozen. The runs have no spin. The electron goes to the Fermi level. Our own classical correction, for a charge and its mirror image with the calculated dipole, takes out the repulsion of the hole's periodic images. Charges are Bader's, from critic2, and count the hole's own. They're only a rough guide to a shift, since a hole makes its atom's basin swell, and the border between two atoms of one element moves easily. So a species' gain of Bader electrons overstates what the hole draws from the slab, most of all where its atom is bonded to the surface. A bond here is a distance within about 0.4 Å of the sum of two covalent radii.", "scale": "The calculation gives only differences, so each functional is made to match one measured line of each element, which no shift depends on: N 1s at 405.52 eV in NH3 gas (as given by Jana and Herbert, 2023); C 1s at 290.84 eV in CH4 gas (as given by Wang and Chong, 2025); W 4f7/2 at 31.4 eV from the Fermi level in tungsten (as given by the X-Ray Data Booklet).", "known_errors": "Our lab check was on faces of metals, clean and with atoms or small molecules. r²SCAN missed 19 measured shifts of the substrate's own top atoms by 0.07 eV on average, or 20% of their mean size (RPBE by 0.06 eV and PBEsol by 0.06 eV), and by 0.1 at most, and had the right sign in 15 of the 15 of 0.2 eV or more. It missed 34 binding energies by 0.20 eV on average, or 0.05% (RPBE by 0.26 eV and PBEsol by 0.27 eV), and by 0.7 at most. In a change of those from one species or surface to another it missed by 0.29 eV, or 23% of the changes' mean size. That met our own marks. It had no case like this one, with such a species on this sort of substrate, so these values' errors may be larger. On the molecules by which we chose the PAW files, r²SCAN's shifts differed on average from those of all-electron PySCF, whose whole core relaxes, by 0.04 eV for N (1%; 8 molecules; 0.02 eV in the final-state part alone), 0.05 eV for C (1%; 10 molecules; 0.03 eV in the final-state part alone) and 0.07 eV for W (1%; 4 molecules; 0.03 eV in the final-state part alone). In tests on Al, Cu or Ru, a line moved by 0.02 eV on average and 0.07 at most with the holes twice as far apart, at the same coverage (6 holes, in PBEsol); by 0.01 eV on average and 0.02 at most with a finer k-mesh (6 holes, in PBEsol); by 0.04 eV on average and 0.14 at most with a cutoff of 600 eV and exact projectors (6 holes, in r²SCAN). At the top of a tall species the holes' distance moved one by 0.11 eV. No thicker slab of a metal was tested. No shift of a surface species from a free molecule was checked against measurements, and such a one also has the error of the face's vacuum level. The lines are for this coverage, and include the field of the species in the other cells. In three PBEsol tests outside metals, a quarter of the coverage moved a line by 0.14 to 0.37 eV, or 14 to 27% of the species' change to the vacuum level. A line also depends on its structure: bonds 0.02 Å shorter moved one molecule's Hf 4f by 0.22 eV.", "substrate": {"about": "Its own lines are of a hole in a supercell of 64 atoms of the bulk crystal, at the slab's calculated lattice. The scales' crystals have lattices of their own, so even a pure metal's line can differ a little from the one that sets its scale.", "binding_energy_eV": {"W 4f7/2": {"r²SCAN": 31.39, "RPBE": 31.39, "PBEsol": 31.39}}, "clean_face's_work_function_eV": {"r²SCAN": 4.92, "RPBE": 4.68, "PBEsol": 4.92}, "work_function_with_the_species_in_r²SCAN_eV": 4.26}, "lines": [{"line": "N 1s", "atom": "N1", "which_is": "N in triazole, bonded to H, N and C, and to W of the surface", "atoms_like_it_with_itself": 1, "bond_lengths_ang": {"H": [1.02], "N": [1.46], "C": [1.5], "surface W": [2.17]}, "height_over_the_clean_face's_outermost_heavy_atom_ang": 2.1, "binding_energy_eV": {"r²SCAN": 400.52, "RPBE": 400.54, "PBEsol": 400.66}, "shifts": [{"from": "free triazole's N bonded to H, C and N", "eV": {"r²SCAN": -2.21, "RPBE": -2.3, "PBEsol": -2.13}, "initial-state_part_in_r²SCAN_eV": 0.97, "final-state_part_in_r²SCAN_eV": -3.18}], "in_r²SCAN": {"bader_charge_without_and_with_the_hole_e": [-0.85, -0.95], "species'_gain_of_bader_electrons_with_the_hole": 0.7, "correction_for_the_hole's_images_already_included_eV": -0.01}}, {"line": "C 1s", "atom": "C2", "which_is": "C in triazole, bonded to H and 2 N, and to 2 W of the surface", "atoms_like_it_with_itself": 1, "bond_lengths_ang": {"H": [1.1], "N": [1.43, 1.5], "surface W": [2.38, 2.43]}, "height_over_the_clean_face's_outermost_heavy_atom_ang": 1.9, "binding_energy_eV": {"r²SCAN": 285.95, "RPBE": 285.97, "PBEsol": 286.1}, "shifts": [{"from": "free triazole's C bonded to H and 2 N (the one at 292.76 eV in r²SCAN, 1.32 and 1.34 Å from its heavy neighbours)", "eV": {"r²SCAN": -1.9, "RPBE": -1.93, "PBEsol": -1.75}, "initial-state_part_in_r²SCAN_eV": 1.53, "final-state_part_in_r²SCAN_eV": -3.43}], "in_r²SCAN": {"bader_charge_without_and_with_the_hole_e": [0.22, -0.55], "species'_gain_of_bader_electrons_with_the_hole": 0.75, "correction_for_the_hole's_images_already_included_eV": 0.0}}, {"line": "N 1s", "atom": "N3", "which_is": "N in triazole, bonded to C and N, and to W of the surface", "atoms_like_it_with_itself": 1, "bond_lengths_ang": {"C": [1.39], "N": [1.46], "surface W": [2.15]}, "height_over_the_clean_face's_outermost_heavy_atom_ang": 2.1, "binding_energy_eV": {"r²SCAN": 398.74, "RPBE": 398.76, "PBEsol": 398.92}, "shifts": [{"from": "free triazole's N bonded to C and N", "eV": {"r²SCAN": -2.14, "RPBE": -2.26, "PBEsol": -2.08}, "initial-state_part_in_r²SCAN_eV": 1.35, "final-state_part_in_r²SCAN_eV": -3.49}], "in_r²SCAN": {"bader_charge_without_and_with_the_hole_e": [-0.82, -0.85], "species'_gain_of_bader_electrons_with_the_hole": 0.78, "correction_for_the_hole's_images_already_included_eV": 0.0}}, {"line": "N 1s", "atom": "N4", "which_is": "N in triazole, bonded to 2 C, and to W of the surface", "atoms_like_it_with_itself": 1, "bond_lengths_ang": {"C": [1.37, 1.43], "surface W": [2.11]}, "height_over_the_clean_face's_outermost_heavy_atom_ang": 2.2, "binding_energy_eV": {"r²SCAN": 398.18, "RPBE": 398.21, "PBEsol": 398.36}, "shifts": [{"from": "free triazole's N bonded to 2 C", "eV": {"r²SCAN": -1.91, "RPBE": -2.02, "PBEsol": -1.83}, "initial-state_part_in_r²SCAN_eV": 1.67, "final-state_part_in_r²SCAN_eV": -3.58}], "in_r²SCAN": {"bader_charge_without_and_with_the_hole_e": [-1.21, -1.2], "species'_gain_of_bader_electrons_with_the_hole": 0.82, "correction_for_the_hole's_images_already_included_eV": 0.0}}, {"line": "C 1s", "atom": "C5", "which_is": "C in triazole, bonded to H and 2 N", "atoms_like_it_with_itself": 1, "bond_lengths_ang": {"H": [1.08], "N": [1.37, 1.39]}, "height_over_the_clean_face's_outermost_heavy_atom_ang": 2.2, "binding_energy_eV": {"r²SCAN": 285.78, "RPBE": 285.74, "PBEsol": 285.85}, "shifts": [{"from": "free triazole's C bonded to H and 2 N (the one at 292.12 eV in r²SCAN, 1.32 and 1.36 Å from its heavy neighbours)", "eV": {"r²SCAN": -1.42, "RPBE": -1.55, "PBEsol": -1.39}, "initial-state_part_in_r²SCAN_eV": 2.14, "final-state_part_in_r²SCAN_eV": -3.56}], "in_r²SCAN": {"bader_charge_without_and_with_the_hole_e": [0.77, -0.45], "species'_gain_of_bader_electrons_with_the_hole": 0.88, "correction_for_the_hole's_images_already_included_eV": 0.0}}, {"line": "W 4f7/2", "atom": "W6", "which_is": "surface W bonded to 10 W, and to N and C of the species", "atoms_like_it_with_itself": 1, "bond_lengths_ang": {"W": "2.70 to 3.30", "species N": [2.11], "species C": [2.43]}, "height_over_the_clean_face's_outermost_heavy_atom_ang": 0.1, "binding_energy_eV": {"r²SCAN": 31.47, "RPBE": 31.47, "PBEsol": 31.47}, "shifts": [{"from": "the substrate's own line", "eV": {"r²SCAN": 0.08, "RPBE": 0.08, "PBEsol": 0.08}, "initial-state_part_in_r²SCAN_eV": 0.2, "final-state_part_in_r²SCAN_eV": -0.12}], "in_r²SCAN": {"bader_charge_without_and_with_the_hole_e": [0.38, -0.19], "correction_for_the_hole's_images_already_included_eV": 0.0}}, {"line": "W 4f7/2", "atom": "W7", "which_is": "surface W bonded to 10 W, and to C of the species", "atoms_like_it_with_itself": 1, "bond_lengths_ang": {"W": "2.69 to 3.18", "species C": [2.38]}, "height_over_the_clean_face's_outermost_heavy_atom_ang": 0.0, "binding_energy_eV": {"r²SCAN": 31.17, "RPBE": 31.18, "PBEsol": 31.19}, "shifts": [{"from": "the substrate's own line", "eV": {"r²SCAN": -0.22, "RPBE": -0.21, "PBEsol": -0.2}, "initial-state_part_in_r²SCAN_eV": -0.08, "final-state_part_in_r²SCAN_eV": -0.14}], "in_r²SCAN": {"bader_charge_without_and_with_the_hole_e": [0.14, -0.45], "correction_for_the_hole's_images_already_included_eV": 0.0}}, {"line": "W 4f7/2", "atom": "W8", "which_is": "surface W bonded to 10 W, and to N of the species", "atoms_like_it_with_itself": 2, "bond_lengths_ang": {"W": "2.71 to 3.21", "species N": [2.15]}, "height_over_the_clean_face's_outermost_heavy_atom_ang": 0.1, "binding_energy_eV": {"r²SCAN": 31.32, "RPBE": 31.32, "PBEsol": 31.33}, "shifts": [{"from": "the substrate's own line", "eV": {"r²SCAN": -0.07, "RPBE": -0.07, "PBEsol": -0.06}, "initial-state_part_in_r²SCAN_eV": 0.09, "final-state_part_in_r²SCAN_eV": -0.16}], "in_r²SCAN": {"bader_charge_without_and_with_the_hole_e": [0.32, -0.25], "correction_for_the_hole's_images_already_included_eV": 0.0}}], "agreement_of_the_functionals": {"shifts_whose_sign_they_agree_on": 6, "shifts_whose_sign_they_disagree_on": 0, "other_shifts_within_0.1_eV_of_zero_in_one_or_more": 2, "their_mean_span": "0.11 eV, or 9% of the shifts' mean size"}, "clean_face's_top_atoms'_binding_energies_in_r²SCAN_eV": ["W bonded to 10 W, 0.0 Å deep: 31.16", "W bonded to 14 W, 2.2 Å deep: 31.40"], "structure": {"about": "In Å, with z along the outward normal. The atoms with lines are numbered, and the rest of the species and the slab's nearest atoms follow.", "cell_ang": [[10.951, 0.0, 0.0], [-3.65, 10.325, 0.0], [0.0, 0.0, 20.0]], "atoms": ["N1 0.00 0.00 0.00", "C2 1.46 0.26 -0.23", "N3 -0.64 1.32 0.06", "N4 1.67 1.64 0.11", "C5 0.43 2.21 0.11", "W6 1.76 1.92 -1.98", "W7 2.61 -0.71 -2.07", "W8 -1.09 1.89 -1.96", "H 0.28 3.19 0.54", "H 2.11 -0.42 0.33", "H -0.20 -0.52 0.85", "W -0.17 -0.76 -2.03", "W 1.68 -1.99 -4.25", "W 3.51 0.59 -4.25", "W 4.46 1.88 -2.11", "W 5.32 -0.71 -2.09", "W -3.79 1.85 -2.10", "W -1.95 4.46 -2.10", "W 3.50 -3.28 -2.09", "W 2.62 3.17 -4.27", "W 0.79 4.49 -2.11", "W -1.95 0.58 -4.24", "W -0.11 3.16 -4.24", "W 0.77 0.59 -4.23", "W 3.53 4.46 -2.11", "W 4.42 -2.00 -4.25", "W -2.85 3.15 -4.25", "W 0.77 -3.29 -2.10", "W -2.90 -0.73 -2.12"]}, "run_times": ["the ground state of a slab in VASP, in PBEsol and then RPBE and then r²SCAN (72 atoms): 3,730 s on 16 vCPUs (AMD EPYC).", "a core hole of a slab in VASP, in PBEsol and then RPBE and then r²SCAN, 8 runs (72 atoms): 2,893 to 7,495 s each on 16 vCPUs (AMD EPYC, Intel Xeon)."]}